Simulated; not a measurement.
{"formula": "ThOS", "space_group": "P4/nmm", "property": "relaxed structure and ground state", "method": {"name": "r²SCAN", "program": "dft", "spin_orbit_shift_from": {"band gap": "r²SCAN+SOC", "formation energy": "r²SCAN+SOC"}, "in_general": "The crystal is relaxed with density functional theory in a plane-wave PAW code, using r²SCAN, a meta-GGA functional, with spin. DFT starts from a learned potential's guess (PET-MAD or PET-OMat) where that lies near the starting structure, and from the starting structure too where the guess goes far. A few collinear magnetic orders are tried wherever a moment survives, and the relaxation keeps the starting symmetry unless such an order lowers it. All this is at 0 K, for perfectly ordered crystals, without zero-point energy, spin–orbit coupling, a Hubbard U or long-range dispersion forces."}, "notes": ["Thorium has no stable isotope, so this crystal is radioactive."], "values": {"volume_Å3_per_atom": 17.85, "density_g_per_cm3": 8.68, "formation_energy_eV_per_atom": -3.358, "cohesive_energy_eV_per_atom": 7.27, "band_gap_eV": 1.53, "least_direct_gap_eV": 1.53, "formation_energy_with_spin_orbit_eV_per_atom": -3.357, "band_gap_with_spin_orbit_eV": 1.41, "magnetic_order": "none"}, "structure": {"origin_choice": 2, "cell": {"a": 3.977, "c": 6.772}, "sites": [["Th", "2c", 0.25, 0.25, 0.1995], ["O", "2a", 0.75, 0.25, 0], ["S", "2c", 0.25, 0.25, 0.6393]], "relaxed_in": "r²SCAN", "starting_structure": "a measured one from the Crystallography Open Database", "before_relaxation": {"space_group": "P4/nmm", "origin_choice": 2, "cell": {"a": 3.958, "c": 6.747}, "sites": [["Th", "2c", 0.25, 0.25, 0.2008], ["O", "2a", 0.75, 0.25, 0], ["S", "2c", 0.25, 0.25, 0.6383]]}}, "measured": ["Measured at 100 K: a = 3.958 Å and c = 6.747 Å (Koscielski et al., Inorganic Chemistry, 2012; COD 4329799). The relaxed volume is 1.3% larger. In the measured cell, the relaxed fractional coordinates put every atom within 0.01 Å of its measured place."], "notes_on_the_results": {"notes": ["Relaxed ThOS: space group P4/nmm, 6 atoms in the primitive cell, 17.85 Å³ per atom, 8.68 g/cm³", "Neighbours: Th has 4 O at 2.40 Å and 5 S (1 at 2.98 and 4 at 3.02 Å) [1 more S at 3.79 Å]. O has 4 Th at 2.40 Å. S has 5 Th (1 at 2.98 and 4 at 3.02 Å). The shortest Th–Th distance is 3.90 Å.", "Formation energy: −3.358 eV per atom, from fcc Th (space group Fm-3m), O₂ molecules and orthorhombic S₈ (space group Fddd).", "Magnetism: no moments survive from a start with parallel spins.", "Band gap (r²SCAN): 1.53 eV, direct, at Γ.", "Band gap in r²SCAN, with spin–orbit coupling: 1.41 eV, against 1.53 eV without it. With it the gap is direct, or nearly so.", "In r²SCAN the coupling raises the formation energy by 0.001 eV per atom, to −3.357."]}, "run_times": {"this_calculation": ["r²SCAN single point, 3 runs (6 atoms): from 5 s (75 k-points) to 15 s (384 k-points) on 4 vCPUs (Intel Xeon), summing to 26 s.", "r²SCAN relaxation (6 atoms, 96 k-points, 7 steps): 8 s on 4 vCPUs (Intel Xeon).", "r²SCAN single point with band energies, 2 runs (6 atoms, 96 k-points): 5 s (bands at 78 k-points) and 8 s (bands at 3 k-points) on 4 vCPUs (Intel Xeon).", "r²SCAN+SOC single point with band energies (6 atoms, 75 k-points, bands at 11 k-points): 9 s on 4 vCPUs (Intel Xeon).", "r²SCAN+SOC single point with band energies (6 atoms, 75 k-points, with a search for the band edges over many further k-points): 5 s on 16 vCPUs (Intel Xeon).", "Together these used 5.1 vCPU-minutes."]}}